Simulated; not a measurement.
{"material": "amorphous SiO₂/largely crystalline HfO₂ with an oxide layer of 75% Ge and 25% Pr", "family": "dipole layers between amorphous silica and largely crystalline hafnia", "design": {"dopant": "Ge", "codopant": "Pr", "share": 25}, "added_cations_1e14_per_cm2": {"Ge": 5.44, "Pr": 1.81}, "method": "Learned potentials made this structure. NEP89 quenched the two films, and PET-MAD relaxed them, and then, with every mass set to 25 u, melted the middle of the stack at 5000 K, held it at 3200 K for 4.5 ps, cooled it to 1400 K in 9 ps and then to 100 K, and relaxed it. r²SCAN in our DFT code at 500 eV (PAW, Γ point, dipole correction) then relaxed it for up to 12 steps, towards 0.12 eV/Å. Atoms tagged 0 stayed where the potentials put them, and those tagged 2 moved as one body. The undoped stacks' and crystalline oxides' values were calculated beforehand in our DFT code, with the same PAW files. A threshold shift is the vacuum step of a blank, which is the same stack with a layer of HfO₂, less this stack's. The learned potential is poor for open 4f shells, so it melted La in place of Pr, and only the DFT relaxation tells the two apart. There Pr is trivalent, with its 4f electrons held in the core, so their levels are left out of the gap.", "check_against_measurements": "This method missed its check: for six elements, differences between mean shifts were 0.32 V off, where 0.25 was allowed and predicting no change gives 0.44. That supports a large change's direction, and not its size. The other quantities are unchecked. No measured shift was compared for Ge. No measured shift was compared for Pr.", "limits": "There is no silicon channel, gate metal or fixed charge, and the layer was put at the interface by hand. The potentials have no explicit long-range electrostatics. PET-MAD's energies favour large dipoles more than r²SCAN's do, so it probably exaggerates differences between layers. The slab's free faces can set its gap. The melt's height is fixed by an assumed volume for each oxide, which the added thickness mostly repeats.", "note": "This is one small glass. Its step scatters from glass to glass by 0.6 to 1.2 V, depending on the layer, so only the mean of many is a prediction. A state's shares are as our DFT code divides it among the atoms, and another division would give other shares.", "caution": "Some of these results are doubtful; see the notes after them.", "zero_of_the_shifts": "The blank only adds HfO₂ to HfO₂, which should shift nothing, yet its vacuum step lies 0.26 ± 0.05 V from that of the stack with no layer, for an unknown cause. So the zero of these shifts is unsure by about that much, and those from the blank were mostly more negative than the measured ones. This layer's mean shift is negative from the blank and positive from the stack with no layer, so the calculation doesn't show which way it moves a threshold.", "threshold_shift_of_all_cells_V": {"mean": -0.194, "standard_error": 0.071, "cells": 126, "mean_from_the_stack_with_no_layer": 0.079}, "r2SCAN": {"vacuum_step_hafnia_less_silica_eV": -2.003, "slab_gap_eV": 3.808, "highest_filled_state_shares": {"O": 0.95, "Si": 0.03, "Hf": 0.0, "Ge": 0.0, "Pr": 0.01}, "lowest_empty_state_shares": {"O": 0.41, "Si": 0.0, "Hf": 0.59, "Ge": 0.0, "Pr": 0.0}, "threshold_shift_V": 0.977, "largest_force_left_eV_per_angstrom": 2.135, "dopants": {"Ge": {"effective_coordination_number": 3.93, "oxygen_bond_angstrom": 1.748, "share_of_its_oxygens_on_Si": 0.27, "share_of_its_oxygens_on_Hf": 0.64}, "Pr": {"effective_coordination_number": 4.21, "oxygen_bond_angstrom": 2.349, "share_of_its_oxygens_on_Si": 0.91, "share_of_its_oxygens_on_Hf": 0.18}}, "Si_O_Si_bridges": 39, "oxygens_on_one_Si": 18, "O_O_bonds": 0}, "structure_from_the_learned_potentials": {"cell_angstrom": [10.5, 10.5, 29.0], "elements": "O Si O Si O O O O O O Si O Si O O O O Si O Si O O O Si O O Si O O O O Si Si Si O O Si O Si O O O O O O O Si Si Si O Si O Si Si O Si O O O O Si O Si Si O O O O O O Si O O Hf O O O O O O O Hf O O Hf O O Hf Hf Hf Hf O O O O O Hf O O O O O Hf O Hf Hf Hf O Hf O Hf Hf O O O Hf O Hf Hf O O O O Hf O O O O O O Hf O O Hf O O Hf O O Hf Hf O O O Ge O O Ge Pr O O O O O O Ge O Pr O O O O Ge Ge O Ge O", "tags": "10001100010110110101101110011001111100011100111000100111100001000000010011211212221112221112221121211221212112211211211221221222211222112112221111111111111111111111111", "positions_angstrom": [[1.497, 3.812, 9.5], [8.499, 0.38, 6.327], [6.005, 5.307, 7.919], [9.253, 5.872, 6.862], [4.642, 1.598, 10.75], [6.547, 3.522, 10.128], [2.183, 1.842, 8.107], [8.112, 10.235, 7.77], [0.698, 2.908, 6.187], [6.36, 9.189, 9.567], [9.8, 2.844, 7.034], [10.339, 6.321, 10.303], [1.043, 2.215, 9.201], [5.594, 0.103, 7.3], [2.88, 3.613, 11.684], [6.854, 2.102, 12.156], [1.512, 9.627, 7.776], [7.282, 8.878, 10.9], [10.091, 1.973, 8.37], [8.894, 6.771, 9.727], [4.21, 4.146, 9.371], [7.318, 10.379, 5.315], [6.898, 1.137, 9.478], [2.86, 4.37, 10.19], [10.43, 8.574, 14.249], [7.854, 5.862, 6.029], [1.434, 7.113, 6.012], [1.658, 10.399, 13.54], [8.643, 8.254, 10.335], [1.994, 0.681, 5.747], [9.397, 4.352, 7.4], [9.474, 7.31, 14.418], [1.065, 9.59, 14.752], [1.849, 4.102, 12.88], [9.471, 6.566, 12.908], [6.456, 7.884, 11.914], [5.011, 2.874, 6.112], [5.503, 6.865, 5.811], [4.252, 7.87, 5.819], [9.201, 2.844, 15.102], [2.69, 8.408, 9.766], [1.153, 1.364, 10.526], [9.069, 6.907, 8.125], [4.816, 9.271, 5.103], [7.809, 5.784, 10.358], [2.868, 5.948, 10.569], [8.114, 3.72, 15.935], [2.5, 8.381, 8.168], [2.096, 2.129, 6.503], [8.59, 2.023, 6.304], [2.694, 7.463, 11.091], [5.71, 4.23, 5.53], [5.738, 3.947, 8.795], [0.207, 6.336, 11.86], [7.498, 4.826, 14.889], [6.159, 1.97, 10.632], [0.573, 4.798, 12.211], [1.685, 7.072, 7.632], [0.053, 6.23, 5.894], [9.991, 10.393, 6.02], [1.025, 9.971, 6.246], [7.355, 0.544, 14.636], [6.66, 10.376, 8.482], [6.28, 5.552, 6.318], [3.852, 8.416, 7.286], [5.303, 1.534, 5.23], [3.381, 3.003, 6.078], [5.571, 2.79, 7.656], [1.128, 8.597, 5.417], [0.096, 0.167, 15.668], [5.718, 0.02, 5.677], [2.946, 6.941, 5.326], [8.861, 4.4, 17.229], [6.701, 2.795, 19.887], [6.466, 9.205, 22.077], [2.375, 1.424, 15.904], [0.983, 0.117, 20.288], [6.464, 3.958, 22.078], [6.995, 6.5, 17.179], [8.217, 3.632, 23.889], [8.216, 8.884, 23.89], [4.714, 5.073, 22.372], [1.347, 7.462, 12.004], [2.975, 0.48, 18.234], [10.405, 1.898, 19.875], [9.965, 9.206, 22.073], [1.223, 1.19, 23.837], [8.215, 10.321, 22.363], [9.943, 8.374, 19.889], [0.024, 5.431, 17.221], [3.665, 9.855, 16.794], [9.968, 1.232, 21.882], [4.717, 1.19, 23.836], [2.962, 3.96, 22.079], [7.068, 4.772, 19.548], [9.232, 6.678, 18.97], [4.717, 10.32, 22.364], [4.725, 2.659, 20.229], [1.213, 3.63, 23.897], [10.243, 1.451, 17.91], [8.197, 9.991, 17.219], [6.466, 6.483, 21.887], [2.965, 7.736, 23.468], [4.243, 3.15, 14.501], [2.965, 2.483, 23.464], [0.601, 2.323, 15.436], [9.966, 2.486, 23.465], [0.104, 9.051, 18.156], [6.756, 0.775, 16.56], [1.211, 8.883, 23.891], [1.215, 5.071, 22.371], [6.381, 6.553, 15.379], [5.46, 5.541, 13.288], [2.968, 1.236, 21.876], [4.747, 10.005, 20.277], [6.494, 9.644, 19.271], [4.711, 3.63, 23.892], [3.282, 3.53, 19.345], [2.79, 9.836, 19.76], [9.968, 3.955, 22.078], [8.208, 1.193, 23.834], [1.426, 8.076, 20.309], [1.222, 6.443, 23.84], [1.214, 10.322, 22.363], [4.802, 0.914, 15.965], [2.97, 6.486, 21.884], [2.964, 9.211, 22.082], [9.965, 6.482, 21.887], [8.217, 6.442, 23.842], [8.433, 9.787, 20.18], [2.804, 6.78, 19.561], [6.464, 1.233, 21.878], [4.717, 8.88, 23.89], [6.466, 7.734, 23.469], [1.011, 3.938, 16.436], [8.623, 2.614, 20.198], [9.966, 7.738, 23.466], [6.704, 7.71, 19.504], [3.354, 8.36, 18.457], [6.463, 2.485, 23.462], [8.217, 5.072, 22.369], [4.716, 6.44, 23.846], [6.655, 1.194, 18.691], [1.362, 3.189, 19.911], [9.878, 10.358, 17.278], [2.59, 5.231, 13.768], [5.21, 10.295, 12.89], [7.448, 6.298, 18.818], [2.808, 1.002, 11.992], [6.956, 2.755, 16.514], [3.748, 8.15, 12.078], [7.934, 7.618, 14.624], [4.06, 5.273, 19.949], [10.163, 6.436, 15.601], [1.399, 2.766, 13.638], [4.206, 4.923, 14.368], [7.751, 10.138, 11.818], [7.392, 4.838, 12.324], [1.565, 5.731, 18.582], [5.626, 9.582, 17.43], [4.605, 5.645, 15.86], [5.197, 8.119, 14.649], [3.81, 2.39, 16.027], [5.179, 8.504, 12.984], [3.867, 3.296, 17.487], [6.842, 0.524, 13.024], [2.201, 9.009, 15.747]]}, "structure_after_r2SCAN": {"cell_angstrom": [10.5, 10.5, 29.0], "elements": "O Si O Si O O O O O O Si O Si O O O O Si O Si O O O Si O O Si O O O O Si Si Si O O Si O Si O O O O O O O Si Si Si O Si O Si Si O Si O O O O Si O Si Si O O O O O O Si O O Hf O O O O O O O Hf O O Hf O O Hf Hf Hf Hf O O O O O Hf O O O O O Hf O Hf Hf Hf O Hf O Hf Hf O O O Hf O Hf Hf O O O O Hf O O O O O O Hf O O Hf O O Hf O O Hf Hf O O O Ge O O Ge Pr O O O O O O Ge O Pr O O O O Ge Ge O Ge O", "tags": "10001100010110110101101110011001111100011100111000100111100001000000010011211212221112221112221121211221212112211211211221221222211222112112221111111111111111111111111", "positions_angstrom": [[1.5, 3.776, 9.532], [8.499, 0.38, 6.327], [6.005, 5.307, 7.919], [9.253, 5.872, 6.862], [4.597, 1.47, 10.661], [6.496, 3.475, 10.151], [2.183, 1.842, 8.107], [8.112, 10.235, 7.77], [0.698, 2.908, 6.187], [6.39, 9.145, 9.541], [9.8, 2.844, 7.034], [10.132, 5.977, 10.268], [1.039, 2.191, 9.203], [5.594, 0.103, 7.3], [2.984, 3.621, 11.7], [6.74, 2.039, 12.138], [1.512, 9.627, 7.776], [7.276, 8.802, 10.885], [10.091, 1.973, 8.37], [8.783, 6.679, 9.697], [4.206, 4.133, 9.347], [7.318, 10.379, 5.315], [6.916, 1.121, 9.482], [2.87, 4.338, 10.189], [10.586, 8.159, 14.108], [7.854, 5.862, 6.029], [1.434, 7.113, 6.012], [1.743, 9.909, 13.073], [8.653, 8.137, 10.402], [1.994, 0.681, 5.747], [9.397, 4.352, 7.4], [9.587, 6.955, 14.346], [1.254, 9.217, 14.384], [1.934, 4.022, 12.916], [9.353, 6.318, 12.797], [6.443, 7.819, 11.926], [5.011, 2.874, 6.112], [5.503, 6.865, 5.811], [4.252, 7.87, 5.819], [9.248, 2.595, 15.103], [2.744, 8.407, 9.768], [1.145, 1.342, 10.523], [9.069, 6.907, 8.125], [4.816, 9.271, 5.103], [7.583, 5.78, 10.227], [2.835, 5.92, 10.503], [8.238, 3.51, 15.959], [2.5, 8.381, 8.168], [2.096, 2.129, 6.503], [8.59, 2.023, 6.304], [2.641, 7.416, 11.052], [5.71, 4.23, 5.53], [5.738, 3.947, 8.795], [0.142, 6.202, 11.757], [7.531, 4.582, 14.936], [6.092, 1.912, 10.6], [0.724, 4.796, 12.241], [1.685, 7.072, 7.632], [0.053, 6.23, 5.894], [9.991, 10.393, 6.02], [1.025, 9.971, 6.246], [7.446, 0.518, 14.517], [6.66, 10.376, 8.482], [6.28, 5.552, 6.318], [3.852, 8.416, 7.286], [5.303, 1.534, 5.23], [3.381, 3.003, 6.078], [5.571, 2.79, 7.656], [1.128, 8.597, 5.417], [0.295, -0.177, 15.255], [5.718, 0.02, 5.677], [2.946, 6.941, 5.326], [9.086, 4.268, 17.155], [6.911, 2.572, 19.495], [6.674, 8.928, 21.638], [2.519, 1.162, 15.223], [1.21, -0.256, 19.837], [6.672, 3.681, 21.639], [7.161, 6.128, 17.298], [8.424, 3.355, 23.45], [8.424, 8.606, 23.451], [4.922, 4.795, 21.933], [1.19, 7.416, 11.781], [3.16, -0.117, 17.595], [10.578, 1.476, 19.431], [10.173, 8.929, 21.635], [1.43, 0.913, 23.398], [8.422, 10.044, 21.925], [10.09, 8.09, 19.524], [0.388, 5.142, 17.046], [4.085, 9.075, 16.326], [10.176, 0.954, 21.444], [4.924, 0.913, 23.397], [3.17, 3.682, 21.64], [7.803, 4.588, 19.621], [10.027, 6.132, 18.554], [4.924, 10.043, 21.926], [4.94, 2.398, 19.823], [1.421, 3.353, 23.458], [10.571, 1.132, 17.401], [8.402, 9.825, 16.913], [6.673, 6.205, 21.448], [3.172, 7.459, 23.03], [4.565, 2.98, 14.488], [3.172, 2.206, 23.025], [0.67, 1.998, 15.303], [10.173, 2.208, 23.026], [0.231, 8.685, 17.738], [6.897, 0.56, 16.436], [1.418, 8.606, 23.452], [1.423, 4.793, 21.932], [6.547, 6.322, 15.498], [5.501, 5.5, 13.442], [3.175, 0.959, 21.438], [4.953, 9.535, 19.84], [6.859, 9.306, 19.01], [4.919, 3.353, 23.454], [3.423, 3.313, 19.065], [2.992, 9.452, 19.219], [10.176, 3.678, 21.639], [8.416, 0.916, 23.395], [1.679, 7.714, 19.753], [1.429, 6.165, 23.402], [1.422, 10.045, 21.924], [4.973, 0.468, 15.762], [3.178, 6.209, 21.445], [3.171, 8.933, 21.643], [10.172, 6.205, 21.448], [8.425, 6.165, 23.403], [8.785, 9.828, 19.799], [3.171, 6.428, 19.248], [6.671, 0.955, 21.439], [4.924, 8.602, 23.451], [6.674, 7.457, 23.03], [1.194, 3.468, 16.423], [8.794, 2.175, 19.681], [10.173, 7.461, 23.027], [8.103, 7.535, 19.318], [3.709, 7.874, 17.988], [6.671, 2.208, 23.023], [8.425, 4.795, 21.93], [4.923, 6.162, 23.407], [6.743, 0.762, 18.536], [1.546, 2.731, 19.606], [10.103, 10.015, 16.858], [2.677, 4.995, 13.975], [5.157, 10.163, 12.886], [8.214, 5.882, 18.59], [2.785, 1.005, 11.998], [7.154, 2.583, 16.787], [3.71, 7.835, 12.175], [8.106, 7.376, 14.76], [4.5, 4.986, 19.71], [10.399, 5.951, 15.332], [1.347, 2.64, 13.478], [4.318, 4.741, 14.538], [7.709, 10.084, 11.778], [7.254, 4.773, 12.192], [2.131, 5.105, 18.352], [6.024, 9.094, 17.19], [4.732, 5.533, 16.004], [5.272, 8.051, 14.699], [3.932, 1.913, 15.783], [5.133, 8.371, 12.98], [3.932, 2.792, 17.256], [6.78, 0.451, 12.968], [2.441, 8.647, 15.324]]}, "notes_on_the_results": {"known_limit": "Where our DFT code holds a lanthanide's 4f shell in the core, it uses pslibrary's PAW files with an added f projector. That projector was set by agreement with VASP, so a repeat in VASP isn't wholly independent. "}, "run_times": ["melt and quench of 2 cells with the learned potential PET-MAD, 64 runs (167 atoms): 2,354 to 7,652 s each on 4 vCPUs (AMD EPYC, Intel Xeon).", "r²SCAN relaxation in our DFT code, 128 runs (167 atoms): 115 to 1,089 s each on 16 vCPUs (AMD EPYC, Intel Xeon).", "HSE06 single point in our DFT code, 4 runs (167 atoms): 449 to 905 s each on 16 vCPUs (AMD EPYC, Intel Xeon)."]}